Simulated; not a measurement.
{"formula": "LuScO2I2", "space_group": "C2/m", "property": "Bader charges", "method": {"name": "r²SCAN+rVV10, with Bader's analysis of the density", "program": "our DFT code", "known_error": "In our tests on over 100 crystals, our DFT code's and VASP's mean charges of an element differed by 0.01 e in the median, and by about 0.3 e at most, in perchlorates, where our DFT code's match a calculation with all the electrons."}, "notes": ["A Bader charge is not an oxidation state: in a salt it's usually smaller, and in an alloy it also counts how the atoms share the space.", "Our own script averages the atoms' charges, and gives any maximum of the density on a bond between two like atoms of a non-metal or metalloid to those atoms.", "The values leave out spin–orbit coupling.", "The remaining notes are on the crystal's structure and ground state.", "The gap in r²SCAN+rVV10 is typically 20 to 30% too narrow, by our tests.", "With spin–orbit coupling a gap in r²SCAN+rVV10 is usually too narrow, so it needn't be nearer the real one than the gap without."], "values": {"mean_charges_e": {"Lu": 2.11, "Sc": 2.03, "O": -1.39, "I": -0.67}, "mean_basin_volumes_Å3": {"Lu": 13.1, "Sc": 9.7, "O": 13.1, "I": 45.6}}, "structure": {"cell": {"a": 19.478, "b": 3.913, "c": 7.362, "beta": 91.58}, "sites": [["Lu", "4i", 0.1937, 0, 0.1226], ["Sc", "4i", 0.2042, 0, 0.6219], ["O", "4i", 0.2555, 0, 0.3769], ["O", "4i", 0.2541, 0, 0.8745], ["I", "4i", 0.0818, 0, 0.8354], ["I", "4i", 0.3998, 0, 0.6466]], "relaxed_in": "r²SCAN+rVV10", "starting_structure": "a calculated one, made by putting other elements into a structure from the Materials Project or the Crystallography Open Database and relaxing it with the learned potential PET-OMat"}, "ground_state": {"method": "r²SCAN+rVV10", "program": "our DFT code", "energy_above_hull_meV_per_atom": 7, "magnetic_order": "none"}, "run_times": {"this_property": ["Our DFT code, r²SCAN+rVV10 single point with Bader charges (12 atoms, 144 k-points): 26 s on 16 vCPUs (Intel Xeon)."]}}